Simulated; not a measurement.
{"formula": "Zr3Fe3GaGe2", "space_group": "P-62m", "property": "surface energy and work function", "of": {"face": "(1 0 -1 0)", "termination": "Zr, with Ge at 0.45 Å beneath it as cut"}, "method": {"name": "r²SCAN on a slab", "program": "dft", "known_error": "In our r²SCAN tests on four faces of Fe and Ni, work functions were 0.25 to 1.0 eV too low, and Fe's mean surface energy matched measurement; other magnets' are untested."}, "notes": ["The slab was started in the crystal's magnetic order, and no other was tried at the face.", "The surface stress is rough: in our test on one face of a metal, it went from 0.8 to 1.9 N/m with the mesh and the thickness.", "The moments are sizes, for each element's outermost atoms, however deep those lie. Each is within a sphere whose radius is about 0.4 of its atom's shortest bond, so a change in that bond at the face changes the value by that alone.", "The cut breaks 15.9 Zr–Fe (2.96 Å), 15.9 Zr–Ge (2.77 Å), 15.9 Zr–Zr (3.54 to 3.55 Å) and 7.9 Fe–Ge (2.57 Å) bonds per nm², for the two new faces together.", "The slab is bare and stoichiometric. A learned potential (PET-OMat) chose its cut and starting positions, from which r²SCAN relaxed it. A reconstruction may have been missed, and no other thickness was tried.", "The remaining notes are on the crystal's structure and ground state.", "r²SCAN puts the magnetic metals Cr, Fe and Co too low in energy beside many of their compounds, so one that has been made can seem unstable, most of all where that element is among its competing phases.", "A non-collinear magnetic order, of which none was calculated, may be lower.", "r²SCAN can give a metal moments that are too large, or that the real one lacks, and can choose the wrong order."], "caution": "The crystal's structure or ground state is in some doubt; see the notes after the results.", "values": {"surface_energy_J_per_m2": 2.11, "work_function_eV": 3.69, "tensile_surface_stress_averaged_over_directions_N_per_m": 1.6, "outer_atoms_move_out_from_slab_middle_A": {"Zr": -0.18}, "moment_within_spheres_of_topmost_atoms_μB": {"Fe": 2.93}, "their_moment_within_spheres_in_the_crystal_μB": {"Fe": 2.72}}, "structure": {"cell": {"a": 6.752, "c": 3.732}, "sites": [["Zr", "3f", 0.4112, 0, 0], ["Fe", "3g", 0.7544, 0, 0.5], ["Ga", "1a", 0, 0, 0], ["Ge", "2d", "1/3", "2/3", 0.5]], "relaxed_in": "r²SCAN", "starting_structure": "a calculated one, made by putting other elements into a structure from the Materials Project or the Crystallography Open Database and relaxing it with the learned potential PET-OMat", "slab": {"atoms": 18, "thickness_A": 11.7, "surface_cell": {"a": 3.73, "b": 6.75, "gamma": 90.0}}}, "ground_state": {"method": "r²SCAN", "program": "dft", "energy_above_hull_meV_per_atom": 51, "magnetic_order": "antiferromagnetic"}, "notes_on_the_results": {"notes": ["The remaining notes are on the crystal's structure and ground state.", "In its magnetic order, a distortion shifts atoms by up to 0.04 Å, which is averaged out in the structure that is given."]}, "run_times": {"this_property": ["The learned potential PET-OMat, first guess at the structure, which DFT may not use (18 atoms): 11 s on 4 vCPUs (AMD EPYC).", "The learned potential PET-OMat, screening and relaxations of candidate slabs, 3 runs (at most 96 atoms): from 26 s (1 face) to 2.5 min (9 faces) on 16 vCPUs, summing to 3.7 min.", "r²SCAN relaxation in a fixed cell, 3 runs (spin-polarised, cell with vacuum): from 77 s (18 atoms, 60 k-points, 6 steps) to 6.4 min (90 atoms, 16 k-points, 8 steps) on 16 vCPUs (Intel Xeon), summing to 14 min.", "r²SCAN single point, 6 runs (spin-polarised): from 98 s (18 atoms, 810 k-points) to 6.9 min (90 atoms, 30 k-points, cell with vacuum) on 16 vCPUs (Intel Xeon), summing to 22 min.", "Together these used 11 vCPU-hours.", "These runs were for 3 cuts of its faces together."]}}